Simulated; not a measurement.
{"formula": "Sr2GeF8", "space_group": "C2/m", "property": "Bader charges", "method": {"name": "r²SCAN, with Bader's analysis of the density", "program": "our DFT code", "known_error": "In our tests on over 100 crystals, our DFT code's and VASP's mean charges of an element differed by 0.01 e in the median, and by about 0.3 e at most, in perchlorates, where our DFT code's match a calculation with all the electrons."}, "notes": ["Sites are numbered by element in the order of the structure's list, and are given only where an element's atoms differ by 0.05 e or more.", "A Bader charge is not an oxidation state: in a salt it's usually smaller, and in an alloy it also counts how the atoms share the space.", "Our own script averages the atoms' charges, and gives any maximum of the density on a bond between two like atoms of a non-metal or metalloid to those atoms.", "The remaining notes are on the crystal's structure and ground state.", "The gap of a halide in r²SCAN is typically 25 to 35% too narrow, by our tests."], "structure": {"cell": {"a": 9.854, "b": 7.479, "c": 4.677, "beta": 109.62}, "sites": [["Sr", "4i", 0.336, 0, 0.644], ["Ge", "2a", 0, 0, 0], ["F", "4i", 0.111, 0, 0.7727], ["F", "4i", 0.4069, 0, 0.1931], ["F", "8j", 0.1172, 0.1695, 0.242]], "relaxed_in": "r²SCAN", "starting_structure": "a calculated one from the Alexandria database"}, "values": {"mean_charges_e": {"Sr": 1.74, "Ge": 2.82, "F": -0.79}, "charges_of_unlike_sites_e": {"F1": -0.75, "F2": -0.85, "F3": -0.78}, "mean_basin_volumes_Å3": {"Sr": 16.5, "Ge": 5.4, "F": 15.4}}, "ground_state": {"method": "r²SCAN", "program": "our DFT code", "energy_above_hull_meV_per_atom": 22, "magnetic_order": "none"}, "run_times": {"this_property": ["Our DFT code, r²SCAN single point with Bader charges (11 atoms, 256 k-points): 16 s on 4 vCPUs (AMD EPYC)."]}}